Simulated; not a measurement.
{"formula": "Co2PaO6", "space_group": "P-31m", "property": "band gap", "method": {"name": "HSE06, without phonons or spin–orbit coupling, but for the values that name the coupling", "program": "dft", "known_error": "We have no test on such magnets, and in our tests on 44 magnetic insulators of 3d metals HSE06 missed the measured gap by 0.7 eV on average."}, "notes": ["Whether the gap is direct is judged in the zone of the magnetic cell, which is 4 times as large as the crystal's primitive cell and folds its bands.", "If this gap lies between the filled and the empty d levels of Co, HSE06 may overstate it, since in pyrite it sets such levels over 1 eV farther apart than GW does (Zhang and Jiang, 2021, Front. Chem. 9, 747972).", "HSE06 can hold up moments and open a false gap in a compound that is really a metal, as many with one d electron or a mixed valence are.", "That is with the moments along c, and is only an estimate, since a magnet's band edges may be other states in the two methods.", "The remaining notes are on the crystal's structure and ground state.", "Few compounds of Pa have been made, so a missing competing phase is likelier than usual.", "r²SCAN+U can choose the wrong magnetic order, or give one to a crystal that really has none."], "caution": "Some of these results are doubtful; see the notes after them.", "structure": {"cell": {"a": 4.839, "c": 4.751}, "sites": [["Co", "2c", "1/3", "2/3", 0], ["Pa", "1b", 0, 0, 0.5], ["O", "6k", 0.3595, 0, 0.2195]], "relaxed_in": "r²SCAN+U (U = 2.3 eV on Co)", "starting_structure": "a calculated one from the Alexandria database"}, "values": {"band_gap_eV": 2.22, "gap_type": "indirect, but nearly direct", "least_direct_gap_eV": 2.25, "band_gap_with_spin_orbit_eV": 2.18, "sizes_of_the_largest_moments_within_atomic_spheres_μB": {"Co": 0.98}}, "ground_state": {"method": "r²SCAN+U", "program": "dft", "energy_above_hull_meV_per_atom": 107, "band_gap_eV": 0.13, "band_gap_with_spin_orbit_eV": 0.09, "magnetic_order": "antiferromagnetic", "kind_of_order_is_decided_in_this_method": false}, "notes_on_the_results": {"notes": ["HSE06's state is the lower of two that were found with the d or f orbitals filled differently, by 32 meV per atom.", "The gap with spin–orbit coupling is HSE06's, less the 0.04 eV that the coupling takes from the gap in r²SCAN+U on this structure.", "The coupling changes the ground state's gap by at most a third, and on average narrows its direct gaps by under a third of the least one, so the bands are taken not to be inverted by it.", "The remaining notes are on the crystal's structure and ground state.", "The magnetic order is undecided, since the lowest states are too close to rank with confidence.", "In its magnetic order, a distortion strains the crystal by up to 0.7% and shifts atoms by up to 0.03 Å, which is averaged out in the structure that is given.", "The ground state's band edges weren't searched for again with spin–orbit coupling, so its gap with that may be too wide."]}, "run_times": {"this_property": ["HSE06 single point with band energies, 3 runs (36 atoms, 3×3×3 k-mesh, spin-polarised): from 14 min (bands at 8 k-points) to 29 min (bands at 10 k-points) on 32 vCPUs (Intel Xeon), summing to 65 min.", "PBEsol+U single point, 6 runs (36 atoms, 8 k-points, spin-polarised): 51 to 89 s each on 4 vCPUs (Intel Xeon), summing to 5.9 min.", "PBEsol+U search for the lowest filling of the orbitals (36 atoms, 8 k-points, spin-polarised, light settings): 4.0 min on 16 vCPUs (AMD EPYC).", "Together these used 36 vCPU-hours."]}}